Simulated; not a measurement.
{"formula": "MgAg3", "space_group": "Pm-3m", "property": "surface energy and work function", "of": {"face": "(1 0 0)", "terminations": ["2 Ag, with MgAg at 2.06 Å beneath it as cut", "MgAg, with 2 Ag at 2.06 Å beneath it as cut"]}, "method": {"name": "r²SCAN on a slab", "program": "dft", "known_error": "In our r²SCAN tests, work functions were 0.2 eV too low on average and up to 0.7 (37 faces of 16 crystals), and five elements' mean surface energies within 21% of measurement; compounds' are untested."}, "notes": ["The surface stress is rough: in our test on one face of a metal, it went from 0.8 to 1.9 N/m with the mesh and the thickness.", "The cut breaks 23.6 Ag–Ag (2.91 Å) and 23.6 Mg–Ag (2.91 Å) bonds per nm², for the two new faces together.", "The slab's two sides differ, so its energy and stress are their means, and any pair of numbers is in the order of the terminations.", "The slab is bare and stoichiometric. A learned potential (PET-OMat) chose its cut and starting positions, from which r²SCAN relaxed it, with its middle held. A reconstruction may have been missed, and no other thickness was tried."], "structure": {"cell": {"a": 4.118}, "sites": [["Mg", "1a", 0, 0, 0], ["Ag", "3c", 0, 0.5, 0.5]], "relaxed_in": "r²SCAN", "starting_structure": "a calculated one from the Materials Project", "slab": {"atoms": 16, "thickness_A": 16.5, "surface_cell": {"a": 4.12, "b": 4.12, "gamma": 90.0}}}, "values": {"mean_surface_energy_J_per_m2": 1.0, "work_function_eV": [4.14, 3.82], "mean_tensile_surface_stress_averaged_over_directions_N_per_m": 1.1, "outer_atoms_move_out_from_slab_middle_A": [{"Ag": -0.06}, {"Mg": 0.05, "Ag": -0.09}]}, "ground_state": {"method": "r²SCAN", "program": "dft", "energy_above_hull_meV_per_atom": 5, "magnetic_order": "none"}, "notes_on_the_results": {"notes": ["The remaining notes are on the crystal's structure and ground state.", "The crystal lies 5 meV per atom above another structure of this formula, one built by analogy with a form of MgAu₃, in space group Cmcm."]}, "run_times": {"this_property": ["The learned potential PET-OMat, first guess at the structure, which DFT may not use (4 atoms): 12 s on 4 vCPUs (AMD EPYC).", "The learned potential PET-OMat, screening and relaxations of candidate slabs, 3 runs (at most 112 atoms): from 30 s (1 face) to 85 s (8 faces) on 16 vCPUs (AMD EPYC), summing to 2.5 min.", "r²SCAN relaxation in a fixed cell, 2 runs (cell with vacuum): 29 s (16 atoms, 81 k-points, 4 steps) and 77 s (28 atoms, 49 k-points, 5 steps) on 4 vCPUs.", "r²SCAN relaxation in a fixed cell (20 atoms, 63 k-points, cell with vacuum, 5 steps): 26 s on 16 vCPUs (AMD EPYC).", "r²SCAN relaxation in a fixed cell (40 atoms, 35 k-points, cell with vacuum, 4 steps): 4 s on one H100 GPU.", "r²SCAN single point, 6 runs: from 8 s (4 atoms, 3,136 k-points) to 46 s (28 atoms, 100 k-points, cell with vacuum) on 4 vCPUs, summing to 2.7 min.", "r²SCAN single point (20 atoms, 140 k-points, cell with vacuum): 39 s on 16 vCPUs (AMD EPYC).", "r²SCAN single point (40 atoms, 70 k-points, cell with vacuum): 4 s on one H100 GPU.", "Together these used 77 vCPU-minutes and 9 s of an H100.", "These runs were for 4 cuts of its faces together."]}}